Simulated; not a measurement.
{"formula": "Hf4FeCo", "space_group": "I422", "property": "magnetic ground state among collinear orders", "method": {"name": "r²SCAN", "program": "dft", "known_error": "On metals of V to Ni other than oxides and halides in our tests, it told rightly whether a magnet has a net moment or is an antiferromagnet in 82 of 96, made strong magnets' net moments 14% too large on average, and gave moments to 13 of 22 that have no magnetic order. Its competing phases and elements may have used any of our builds. Put on one zero, their energies agreed within 0.13 meV per atom in nine of ten, but about one magnetic run in fifty ended in another state."}, "notes": ["The moments are spins alone, and a site's is that within a sphere whose radius is about 0.4 of its atom's shortest bond.", "The values with spin–orbit coupling rest on a further run, with no atom moved and the spins started along c. All the others leave it out.", "r²SCAN puts the magnetic metals Cr, Fe and Co too low in energy beside many of their compounds, so one that has been made can seem unstable, most of all where that element is among its competing phases.", "Plain r²SCAN's moments in the antiferromagnetic metals that we tested were about right where the measured ones are large, but 1 to 2 μB too high where those are about 2 μB or less. Plain r²SCAN also gives moments, small or large, to many metals that have no magnetic order."], "caution": "Some of these results are doubtful; see the notes after them.", "values": {"magnetic_order": "antiferromagnetic", "kind_of_order_is_decided_in_this_method": true, "net_moment_μB_per_formula_unit": 0.0, "site_moments_μB": {"Hf": [0.05, -0.05, 0.0], "Fe": [1.07, -1.07], "Co": [0.68, -0.68]}, "with_spin_orbit": {"sizes_of_spin_moments_μB": {"Fe": 1.07, "Co": 0.67}}, "without_it_on_the_same_k_points": {"sizes_of_spin_moments_μB": {"Fe": 1.08, "Co": 0.69}}, "list_of_orders": [{"order": "Co opposed to Fe (spins opposed in all of the Co–Fe pairs at 2.81 Å, all at 4.38 Å, none of the Fe–Fe pairs at 5.21 Å and none at 6.20 Å)", "energy_meV_per_magnetic_atom": 0}, {"order": "the ground state's order (spins opposed in all of the Co–Fe pairs at 2.81 Å, half at 4.38 Å, half of the Fe–Fe pairs at 5.21 Å and all at 6.20 Å)", "energy_meV_per_magnetic_atom": 1.5}, {"order": "spins opposed in all of the Co–Fe pairs at 2.81 Å, none at 4.38 Å, all of the Fe–Fe pairs at 5.21 Å and none at 6.20 Å (0.5 μB on Co)", "energy_meV_per_magnetic_atom": 3.6}]}, "structure": {"cell": {"a": 6.206, "c": 5.601}, "sites": [["Hf", "8j", 0.3228, 0.8228, 0.25], ["Fe", "2a", 0, 0, 0], ["Co", "2b", 0, 0, 0.5]], "relaxed_in": "r²SCAN", "starting_structure": "a calculated one from the Alexandria database"}, "ground_state": {"method": "r²SCAN", "program": "dft", "energy_above_hull_meV_per_atom": 88}, "notes_on_the_results": {"notes": ["By their coarse meshes of k-points, the list's energies can be several meV off.", "Spins are opposed in all of the Co–Fe pairs at 2.80 Å.", "This is the lowest state found from 14 collinear starts. The list's distances and energies, per Fe or Co atom, are from rougher runs with fewer k-points, on the structure relaxed from parallel spins. With the two compared states relaxed and with the full k-points, this state lies 0.4 meV per Fe or Co atom below the state that parallel spins led to. The order that is lowest in the list ends 0.4 meV per Fe or Co atom above this one. Some spins of a parallel start turned over by themselves, so there is no relaxed parallel state to compare with. The list leaves out further states, from +9.8 up.", "In its magnetic order, a distortion strains the crystal by up to 0.3%, which is averaged out in the structure that is given."]}}